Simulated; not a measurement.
{"formula": "Ca3IrN3", "space_group": "P6_3/m", "property": "optical response and colour of a metal", "method": {"name": "r²SCAN", "program": "dft", "known_error": "In our tests on 21 metals, its reflectance near 633 nm missed the measured one by 4 percentage points in the median, but by 19 to 28 in copper, TiN and AuAl₂, and in an earlier test by 38 in VN."}, "notes": ["The spectrum is that of independent particles, without local fields or spin–orbit coupling. The free electrons' damping isn't calculated, but taken as 0.1 eV. The transitions between bands are smeared by 0.1 eV, and their lifetimes, which would smooth peaks and dips, are left out.", "A reflectance is a flat surface's at normal incidence, and the colour is that of its mirror reflection in daylight. They and ε are means over polarisations. The film is free-standing and has that mean ε, and the sunlight is AM1.5G. The sphere is far smaller than the wavelength, and a value for a range is a mean over photon energy. The dip is the lowest clear local minimum from 390 to 750 nm, and its place is only rough.", "The lowest plasmon is taken as the first energy at which ε₁ rises through zero with an ε₂ under 2, or under 5 if that zero is sharp. The strongest peak of energy loss can lie far higher. Over 8 eV ε₁ often grazes zero, so the plasmon can be many eV wide, and another zero could have counted. Its energy hasn't been tested against measurement."], "caution": "The crystal's structure or ground state is in some doubt; see the notes after the results.", "structure": {"cell": {"a": 7.312, "c": 4.932}, "sites": [["Ca", "6h", 0.362, 0.0991, 0.25], ["Ir", "2c", "1/3", "2/3", 0.25], ["N", "6h", 0.101, 0.7154, 0.25]], "relaxed_in": "r²SCAN", "starting_structure": "a guess, made by putting other elements into another crystal's structure, and relaxing or resizing it with learned potentials"}, "values": {"unscreened_plasma_energy_of_free_electrons_eV": 1.61, "least_unscreened_plasma_energy_over_polarisations_eV": 1.14, "polarisation_of_plasmon_and_onset": "along c", "lowest_plasmon_eV": 12.22, "interband_onset_eV": null, "reflectance_percent": {"450 nm": 19, "550 nm": 21, "633 nm": 19, "650 nm": 20}, "permittivity_at_633_nm": {"ε1": 4.8, "ε2": 3.3}, "dip_in_reflectance": {"wavelength_nm": 460, "reflectance_percent": 19}, "interband_ε2": {"0.5 eV": 3.0, "0.75 eV": 2.0, "1 eV": 7.0, "1.25 eV": 8.3, "1.5 eV": 6.0, "2 eV": 3.2, "3 eV": 1.3, "5 eV": 5.3}, "colour_CIELAB": {"L*": 53, "a*": -4, "b*": 2, "C*": 4}, "sunlight_absorbed_by_an_opaque_piece_percent": 74, "daylight_through_a_10_nm_film_percent": 69, "width_of_hyperbolic_range_eV": 0.26, "absorption_of_a_small_sphere_in_water_um2_per_um3": {"400 to 700 nm": 7.5, "700 to 1350 nm": 7.6}, "mean_interband_ε2_from_800_to_2500_nm": 5.5}, "ground_state": {"method": "r²SCAN", "program": "dft", "energy_above_hull_meV_per_atom": 48, "magnetic_order": "none"}, "notes_on_the_results": {"notes": ["The free electrons' plasma energy is 1.61 eV (1.1 across c and 2.3 along c). The plasmon is given for light polarised along c, where the crystal conducts best. That polarisation's ε₁ first rises through zero at 0.81 eV, but with an ε₂ of 2.3 that is too damped to count as a plasmon. With such a loss a zero counts only if its width is under a fifth of its energy, and this one's width is 0.19 eV, which depends on the assumed damping. The lowest zero that is sharp, or has little loss, is the plasmon at 12.22 eV. By axis, the lowest plasmons are: 7.73 eV (a zero at 0.37 eV is too damped) across c and none under 8 eV (a zero at 0.81 eV is too damped) along c.", "Up to 8 eV, the mean ε₂ of the transitions between bands has local peaks of 8.8 at 1.2 eV, 11 at 3.8 eV and 5.6 at 6.7 eV. For light polarised along c, the ε₂ of the transitions between bands is already over 1 at 0.3 eV, the lowest energy that is looked at, so no onset is given. But it falls under 1 higher up. Counting only energies below 5 eV, it stays there longest from 2.64 eV, and that stretch ends at 3.17 eV. A clear window, in which it stays under 1 just above the plasmon, is looked for only where the plasmon lies under 5 eV.", "At 633 nm, by axis, ε is 5.2 + 4.4i across c and 3.9 + 1.1i along c. Depending on the polarisation, it reflects 23% across c and 12% along c, a contrast of 11 points.", "Between 0.5 and 5 eV, a small sphere of it in water absorbs with its most prominent peak at 0.70 eV, where its cross-section for each volume is 13 μm² per μm³ and ε is −3.3 + 2.1i for the polarisation that absorbs most. By 5 eV that cross-section has risen further, to 56. The sphere's plasmon needs ε₁ near −3.5 and a small ε₂.", "From 0.47 eV to 0.73 eV the crystal is hyperbolic: ε₁ is negative for one polarisation and positive for another, and in both larger in size than ε₂. The loss matters least at 0.64 eV, where ε is 8.0 + 3.4i across c and −5.8 + 2.4i along c. Its lower end is set by the positive ε₁, and just beyond it ε is 5.1 + 5.3i across c. Its upper end is set by the negative ε₁, and just beyond it ε is −2.0 + 2.1i along c.", "The remaining notes are on the crystal's structure and ground state.", "The crystal lies 48 meV per atom above another structure of this formula, one from OQMD in space group Cmcm."]}, "run_times": {"this_property": ["r²SCAN single point with independent-particle optics (14 atoms, 324 k-points, 172 bands, k·p interpolation between the k-points): 77 s on 4 vCPUs (AMD EPYC)."]}}